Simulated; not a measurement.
{"formula": "C2H3N3O4SZn", "space_group": "P-1", "property": "band gap", "method": {"name": "HSE06, without phonons or spin–orbit coupling, but for the values that name the coupling", "program": "dft"}, "notes": ["Coordinates of k are in the reciprocal axes of the conventional cell."], "structure": {"cell": {"a": 5.117, "b": 7.605, "c": 15.097, "alpha": 87.75, "beta": 88.03, "gamma": 84.09}, "sites": [["Zn", "1a", 0, 0, 0], ["Zn", "1g", 0, 0.5, 0.5], ["Zn", "2i", 0.3156, 0.391, 0.2681], ["C", "2i", -0.0021, 0.8952, 0.6907], ["C", "2i", 0.0754, 0.4846, 0.8633], ["C", "2i", 0.1935, 0.8459, 0.5647], ["C", "2i", 0.2031, 0.7046, 0.1401], ["O", "2i", 0.1912, 0.1156, 0.1026], ["O", "2i", 0.2174, 0.6142, 0.3973], ["O", "2i", 0.3466, 0.355, 0.5468], ["O", "2i", 0.3459, 0.9825, 0.9211], ["O", "2i", 0.3958, 0.4956, 0.6863], ["O", "2i", 0.4829, 0.7965, 0.8004], ["O", "2i", 0.4899, 0.8208, 0.3264], ["O", "2i", 0.5092, 0.6732, 0.9503], ["N", "2i", 0.0311, 0.7242, 0.5779], ["N", "2i", 0.0516, 0.7571, 0.0735], ["N", "2i", 0.0942, 0.2434, 0.3419], ["N", "2i", 0.1238, 0.3642, 0.9277], ["N", "2i", 0.1303, 0.5549, 0.1812], ["N", "2i", 0.1776, 0.9545, 0.6337], ["H", "2i", 0.0597, 0.0505, 0.2457], ["H", "2i", 0.1854, 0.5968, 0.8506], ["H", "2i", 0.2727, 0.3539, 0.9746], ["H", "2i", 0.2989, 0.0541, 0.6459], ["H", "2i", 0.3252, 0.8557, 0.5081], ["H", "2i", 0.3644, 0.7741, 0.1595], ["S", "2i", 0.4639, 0.1661, 0.1054], ["S", "2i", 0.4932, 0.6482, 0.3739]], "relaxed_in": "r²SCAN+rVV10", "starting_structure": "a measured one from the Crystallography Open Database"}, "values": {"band_gap_eV": 6.48, "gap_type": "direct", "valence_top_at": "zone-boundary point k = (0.5, 0.5, 0.5)", "conduction_bottom_at": "zone-boundary point k = (0.5, 0.5, 0.5)", "least_direct_gap_eV": 6.48, "band_gap_with_spin_orbit_eV": 6.48}, "ground_state": {"method": "r²SCAN+rVV10", "program": "dft", "energy_above_hull_meV_per_atom": 162, "band_gap_eV": 5.06, "magnetic_order": "none"}, "notes_on_the_results": {"notes": ["Spin–orbit coupling doesn't change the gap in r²SCAN on this structure, and so is taken not to change HSE06's."], "on_the_method": {"known_error": "In our tests on 19 crystals other than halides to which it gave over 6 eV, HSE06 missed the measured gap, mostly an edge of absorption, by 0.65 eV on average, and was usually too narrow."}}, "run_times": {"this_property": ["HSE06 single point with band energies (56 atoms, 12 k-points, bands at 6 k-points): 34 s on 16 vCPUs (AMD EPYC).", "r²SCAN single point, 2 runs (56 atoms): 8 s (18 k-points) and 27 s (72 k-points) on 16 vCPUs (AMD EPYC).", "r²SCAN single point with band energies, 2 runs (56 atoms, 18 k-points): 15 s (bands at 24 k-points) and 30 s (bands at 71 k-points) on 16 vCPUs (AMD EPYC).", "r²SCAN+SOC single point with band energies (56 atoms, 18 k-points, with a search for the band edges over many further k-points): 38 s on 16 vCPUs (AMD EPYC).", "Together these used 41 vCPU-minutes.", "Of these, the runs added for a study of the band edges with spin–orbit coupling (methods run: r²SCAN, r²SCAN+SOC) used 31 vCPU-minutes.", "A calculation may also rest on runs that weren't added for it."]}}